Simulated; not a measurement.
{"material": "amorphous Al₀.₈Si₀.₂O₁.₆ on SiGe", "family": "amorphous insulators on silicon, germanium and other cubic channels", "design": {"channel": "SiGe", "host": "Al", "guest": "Si", "share": 0.2, "nitrogen": 0}, "what": "one periodic stack of amorphous Al₀.₈Si₀.₂O₁.₆ and SiGe(001), with two interfaces", "formula": "Al44Ge44O104Si55", "method": "A stack is periodic, with two abrupt interfaces on SiGe(001), and has no native oxide, interlayer, hydrogen or fixed charge. The insulator has just enough extra anions to take the electrons of the faces' cut bonds. The channel is an unstrained, ordered cell of eight atoms, and not a random alloy. The insulator was melted and quenched between the faces by the learned potential PET-MAD, with every mass set to 25 u, under restraints that keep the channel whole, its back bonds free of anions, the anions apart and the film unpolarised. Then r²SCAN relaxed it for up to about eight steps at one k-point, with the channel's inner planes held, and lined up the two sides by the potentials at their atoms. The insulator's edges are medians over 6 cells of the glass alone, which PET-MAD quenched and r²SCAN relaxed. They are from PBE0 with 1/ε∞ of exact exchange, in one snapshot of PET-MAD's zero-point and 300 K vibrations. The channel's edges are HSE06's at r²SCAN's lattice, with the valence edge raised as spin–orbit coupling raises r²SCAN's. The code is our DFT code, but for the channel's lattice and spin–orbit shift and the glass's ε∞, which are VASP's.", "check_against_measurements": {"summary": "This method failed its check, against internal photoemission from one group on 12 channels and photoemission from seven groups on silicon. Between channels, a change in the insulator's conduction edge over the channel's valence edge was 0.68 eV off (root mean square), where 0.5 was allowed and predicting no change gives 0.70. A change of insulator was 0.69 eV off for electrons, against 0.64, and 0.87 for holes, against 0.92. Without silica, both were about twice as far off as predicting no change. Against internal photoemission, the conduction edges of insulators other than silica lay 0.5 eV too low on silicon, on average, and 0.5 eV too high on germanium. Barriers for holes were 0.7 eV too high on average, and Al₂O₃'s and HfO₂'s on silicon 0.9 to 2.3 eV too high. Nine of the alloy channels weren't compared, SiGe among them. The channel's gap, which the barrier for electrons subtracts, is unchecked, as are the density, the permittivity and the bonds.", "properties": {}}, "caveats": ["The potential feels no long-range field, and it sets where the ions near the interface end up, and so the interface's dipole. Melting eight pairs again in r²SCAN moved their mean barriers by up to 0.7 eV, and the standard errors leave that out.", "A stack has a gap if r²SCAN gives it over 0.3 eV at its one k-point. The others are averaged in, and the mean is unsound if they are the majority.", "By our own rule, a cell is partly crystallised if its cations' strongest Bragg peak is over half a perfect crystal's. Glassy ones have 0.15 to 0.4 of it, and some lie between.", "The hybrid's gaps of these glasses can miss those of real films by about 2 eV either way. Silica's is 9.9 eV against a measured 8.9 (Afanas'ev and Stesmans, 2000)."], "this_stack": {"electron_barrier_ev": 3.047, "hole_barrier_ev": 3.603, "r2scan_gap_at_one_k_point_ev": 0.397}, "mean_of_all_stacks": {"electron_barrier_ev": 2.455, "hole_barrier_ev": 4.197, "percent_with_a_gap": 60.0}, "partly_crystallised": false, "strongest_bragg_peak_of_the_cations": 0.219, "mean_atom_of_the_channel_faces": {"bonds_to_insulator_anions": 1.875, "bonds_to_insulator_cations": 0.0, "bonds_along_the_face": 0.0, "share_with_under_four_bonds": 0.125}, "largest_force_left_ev_angstrom": 0.106, "quench_ps": 13.8, "structure_from_learned_potential": {"lattice_angstrom": [[11.106, 0.0, 0.0], [0.0, 11.106, 0.0], [0.0, 0.0, 32.721]], "sites_fractional": [["Si", 0.0358, 0.0419, 0.4324], ["Ge", 0.2495, 0.2507, 0.4143], ["Si", 0.0016, 0.4925, 0.4129], ["Ge", 0.2089, 0.6884, 0.4362], ["Si", 0.5187, 0.9876, 0.4348], ["Ge", 0.7921, 0.2996, 0.424], ["Si", 0.5397, 0.5326, 0.4309], ["Ge", 0.7517, 0.7468, 0.4212], ["Si", 0.1264, 0.3751, 0.3723], ["Ge", 0.392, 0.109, 0.3854], ["Si", 0.1205, 0.8702, 0.393], ["Ge", 0.3805, 0.6226, 0.3886], ["Si", 0.6252, 0.3851, 0.3844], ["Ge", 0.8878, 0.1294, 0.3859], ["Si", 0.6263, 0.8828, 0.3825], ["Ge", 0.8796, 0.6271, 0.3765], ["Si", 0.0006, 0.2462, 0.3373], ["Ge", 0.2473, 0.9936, 0.3439], ["Si", 0.009, 0.7587, 0.3411], ["Ge", 0.2569, 0.5086, 0.3386], ["Si", 0.507, 0.2479, 0.3425], ["Ge", 0.7527, 0.0075, 0.3416], ["Si", 0.5004, 0.752, 0.3422], ["Ge", 0.744, 0.5005, 0.338], ["Si", 0.1223, 0.125, 0.297], ["Ge", 0.3778, 0.375, 0.297], ["Si", 0.1223, 0.625, 0.297], ["Ge", 0.3778, 0.875, 0.297], ["Si", 0.6223, 0.125, 0.297], ["Ge", 0.8778, 0.375, 0.297], ["Si", 0.6223, 0.625, 0.297], ["Ge", 0.8778, 0.875, 0.297], ["Si", 0.0027, 0.0, 0.2546], ["Ge", 0.2472, 0.25, 0.2546], ["Si", 0.0027, 0.5, 0.2546], ["Ge", 0.2472, 0.75, 0.2546], ["Si", 0.5027, 0.0, 0.2546], ["Ge", 0.7472, 0.25, 0.2546], ["Si", 0.5027, 0.5, 0.2546], ["Ge", 0.7472, 0.75, 0.2546], ["Si", 0.1223, 0.375, 0.2121], ["Ge", 0.3778, 0.125, 0.2121], ["Si", 0.1223, 0.875, 0.2121], ["Ge", 0.3778, 0.625, 0.2121], ["Si", 0.6223, 0.375, 0.2121], ["Ge", 0.8778, 0.125, 0.2121], ["Si", 0.6223, 0.875, 0.2121], ["Ge", 0.8778, 0.625, 0.2121], ["Si", 0.0027, 0.25, 0.1697], ["Ge", 0.2472, 0.0, 0.1697], ["Si", 0.0027, 0.75, 0.1697], ["Ge", 0.2472, 0.5, 0.1697], ["Si", 0.5027, 0.25, 0.1697], ["Ge", 0.7472, 0.0, 0.1697], ["Si", 0.5027, 0.75, 0.1697], ["Ge", 0.7472, 0.5, 0.1697], ["Si", 0.1223, 0.125, 0.1273], ["Ge", 0.3778, 0.375, 0.1273], ["Si", 0.1223, 0.625, 0.1273], ["Ge", 0.3778, 0.875, 0.1273], ["Si", 0.6223, 0.125, 0.1273], ["Ge", 0.8778, 0.375, 0.1273], ["Si", 0.6223, 0.625, 0.1273], ["Ge", 0.8778, 0.875, 0.1273], ["Si", 0.0028, 0.0056, 0.0836], ["Ge", 0.25, 0.2455, 0.0853], ["Si", 0.9967, 0.5052, 0.0869], ["Ge", 0.2405, 0.7554, 0.0839], ["Si", 0.5053, 0.9999, 0.0859], ["Ge", 0.7482, 0.2482, 0.0836], ["Si", 0.5004, 0.5059, 0.0862], ["Ge", 0.7468, 0.7457, 0.0844], ["Si", 0.1078, 0.3682, 0.0486], ["Ge", 0.3892, 0.1283, 0.044], ["Si", 0.1169, 0.8824, 0.0396], ["Ge", 0.3797, 0.6334, 0.043], ["Si", 0.6204, 0.383, 0.0459], ["Ge", 0.882, 0.1265, 0.0384], ["Si", 0.6186, 0.8712, 0.0438], ["Ge", 0.8772, 0.6231, 0.0418], ["Si", 0.9811, 0.2823, 0.9978], ["Ge", 0.2693, 0.9981, 0.001], ["Si", 0.9835, 0.761, 0.0005], ["Ge", 0.2332, 0.4992, 0.0133], ["Si", 0.509, 0.2591, 0.0039], ["Ge", 0.7713, 0.966, 0.0026], ["Si", 0.4753, 0.7803, 0.0001], ["Ge", 0.7572, 0.4839, 0.999], ["O", 0.9457, 0.5023, 0.7431], ["Al", 0.8654, 0.679, 0.7921], ["O", 0.1639, 0.3834, 0.7485], ["Al", 0.2918, 0.3004, 0.5075], ["Al", 0.4678, 0.5723, 0.8447], ["O", 0.4549, 0.2756, 0.5202], ["O", 0.7566, 0.4369, 0.7092], ["O", 0.0151, 0.6461, 0.8102], ["Al", 0.1133, 0.299, 0.7889], ["O", 0.2056, 0.6247, 0.7574], ["Al", 0.7622, 0.7928, 0.6525], ["O", 0.6796, 0.7757, 0.8958], ["Al", 0.4726, 0.9437, 0.5863], ["Al", 0.316, 0.008, 0.531], ["Al", 0.0935, 0.4057, 0.9222], ["O", 0.741, 0.6422, 0.7594], ["O", 0.555, 0.0043, 0.6223], ["O", 0.8944, 0.9211, 0.8788], ["O", 0.0525, 0.6863, 0.9657], ["O", 0.0868, 0.5797, 0.4397], ["Al", 0.8789, 0.0201, 0.9219], ["Al", 0.3447, 0.5601, 0.7721], ["O", 0.3126, 0.4469, 0.5319], ["Si", 0.271, 0.3688, 0.7136], ["O", 0.226, 0.2797, 0.8262], ["O", 0.5027, 0.0636, 0.7017], ["O", 0.8302, 0.0598, 0.8161], ["Al", 0.6713, 0.4983, 0.5798], ["Al", 0.1825, 0.9226, 0.7975], ["O", 0.691, 0.5324, 0.954], ["Si", 0.7525, 0.2926, 0.5229], ["Al", 0.2165, 0.8347, 0.5653], ["O", 0.5589, 0.3093, 0.6996], ["O", 0.736, 0.7835, 0.5993], ["O", 0.6336, 0.206, 0.9861], ["O", 0.9404, 0.6749, 0.8898], ["O", 0.151, 0.7336, 0.6749], ["Si", 0.0038, 0.9953, 0.5909], ["Al", 0.554, 0.1519, 0.5122], ["Al", 0.9781, 0.5451, 0.8543], ["Al", 0.5907, 0.9714, 0.6713], ["O", 0.0017, 0.0439, 0.4802], ["O", 0.9811, 0.0586, 0.6345], ["Al", 0.5323, 0.7787, 0.9089], ["O", 0.0767, 0.0839, 0.562], ["Al", 0.8908, 0.3441, 0.7273], ["O", 0.772, 0.245, 0.7509], ["O", 0.054, 0.351, 0.5973], ["Si", 0.0228, 0.3665, 0.55], ["O", 0.643, 0.6347, 0.4359], ["Si", 0.487, 0.6986, 0.6805], ["O", 0.4913, 0.8016, 0.5602], ["Al", 0.7141, 0.4502, 0.825], ["O", 0.1926, 0.7908, 0.9026], ["Si", 0.2164, 0.143, 0.8461], ["O", 0.8173, 0.8065, 0.8228], ["Al", 0.6285, 0.442, 0.676], ["O", 0.2813, 0.8403, 0.8237], ["O", 0.9083, 0.7302, 0.5441], ["Al", 0.2191, 0.5745, 0.529], ["O", 0.9517, 0.4034, 0.8936], ["O", 0.0188, 0.6298, 0.6094], ["O", 0.7425, 0.2795, 0.4738], ["O", 0.8712, 0.8454, 0.986], ["O", 0.5846, 0.8077, 0.678], ["Al", 0.0994, 0.1281, 0.5123], ["O", 0.3733, 0.8802, 0.9919], ["O", 0.2199, 0.8956, 0.5166], ["O", 0.4841, 0.0148, 0.5339], ["O", 0.4011, 0.323, 0.978], ["O", 0.7883, 0.3095, 0.8347], ["O", 0.1129, 0.2947, 0.5191], ["O", 0.123, 0.5418, 0.8881], ["Al", 0.2286, 0.7388, 0.7184], ["Al", 0.0863, 0.6883, 0.9129], ["O", 0.5249, 0.7263, 0.9592], ["Si", 0.005, 0.8751, 0.7472], ["O", 0.3716, 0.4576, 0.7332], ["O", 0.6076, 0.505, 0.8601], ["O", 0.0691, 0.2675, 0.9558], ["Al", 0.4911, 0.4357, 0.5242], ["O", 0.9234, 0.8322, 0.6559], ["Al", 0.1179, 0.1197, 0.9314], ["O", 0.2332, 0.3486, 0.8998], ["O", 0.0903, 0.8669, 0.5973], ["O", 0.4249, 0.8973, 0.9031], ["O", 0.7087, 0.8529, 0.5217], ["O", 0.7415, 0.0115, 0.9515], ["O", 0.2086, 0.3922, 0.6701], ["Al", 0.5985, 0.5806, 0.7557], ["O", 0.2628, 0.1392, 0.5106], ["O", 0.1558, 0.8637, 0.7469], ["O", 0.8276, 0.5554, 0.8309], ["O", 0.0076, 0.0289, 0.9505], ["O", 0.4527, 0.4764, 0.9135], ["O", 0.1818, 0.0767, 0.8037], ["O", 0.9734, 0.2546, 0.7748], ["Al", 0.8279, 0.586, 0.7159], ["O", 0.2638, 0.0673, 0.9492], ["O", 0.0479, 0.519, 0.5409], ["O", 0.9118, 0.4038, 0.4381], ["O", 0.0104, 0.9127, 0.7995], ["Al", 0.6303, 0.3081, 0.7494], ["O", 0.4395, 0.6686, 0.6357], ["O", 0.8235, 0.1588, 0.9058], ["O", 0.2722, 0.68, 0.5682], ["O", 0.7839, 0.6503, 0.6722], ["O", 0.6878, 0.1724, 0.5388], ["Al", 0.5563, 0.8646, 0.5147], ["O", 0.823, 0.5331, 0.5758], ["Si", 0.8888, 0.9362, 0.828], ["O", 0.5222, 0.5543, 0.5615], ["O", 0.5681, 0.0979, 0.4616], ["O", 0.2444, 0.6661, 0.4871], ["Al", 0.3411, 0.3991, 0.9362], ["O", 0.2101, 0.4758, 0.9603], ["O", 0.517, 0.2103, 0.7651], ["Al", 0.4322, 0.6673, 0.583], ["Al", 0.8192, 0.7674, 0.8777], ["Al", 0.6082, 0.4635, 0.9146], ["Al", 0.8274, 0.3047, 0.8881], ["O", 0.3842, 0.7274, 0.7146], ["Al", 0.0722, 0.349, 0.649], ["Al", 0.9037, 0.9823, 0.6723], ["O", 0.6603, 0.4025, 0.5358], ["Si", 0.8041, 0.8301, 0.5585], ["Al", 0.3183, 0.8089, 0.8731], ["O", 0.1056, 0.1384, 0.8789], ["O", 0.329, 0.5074, 0.8262], ["Al", 0.6686, 0.167, 0.934], ["O", 0.5273, 0.1253, 0.9205], ["O", 0.3353, 0.1004, 0.8672], ["O", 0.3162, 0.9527, 0.584], ["O", 0.9671, 0.3098, 0.6836], ["O", 0.7484, 0.9558, 0.6734], ["O", 0.6859, 0.3259, 0.9125], ["Al", 0.8402, 0.2028, 0.7965], ["O", 0.8888, 0.3196, 0.5385], ["O", 0.0798, 0.4396, 0.8187], ["O", 0.932, 0.7517, 0.7457], ["O", 0.4906, 0.8759, 0.4661], ["O", 0.4368, 0.6965, 0.8744], ["Si", 0.4687, 0.1924, 0.7188], ["O", 0.1414, 0.1434, 0.4338], ["O", 0.96, 0.9883, 0.7226], ["O", 0.6317, 0.4409, 0.6256], ["O", 0.4991, 0.4899, 0.4745], ["Si", 0.9421, 0.6081, 0.5689], ["Al", 0.0488, 0.7574, 0.6374], ["Al", 0.2151, 0.4282, 0.8516], ["O", 0.3287, 0.2328, 0.7129], ["Al", 0.4001, 0.0501, 0.9112], ["O", 0.8805, 0.9506, 0.5693], ["O", 0.6296, 0.4381, 0.78], ["O", 0.8811, 0.3808, 0.9841], ["Al", 0.075, 0.5433, 0.7728], ["O", 0.289, 0.3372, 0.4559], ["O", 0.4845, 0.6216, 0.7902], ["O", 0.5592, 0.5776, 0.7022]]}, "structure_after_r2scan": {"lattice_angstrom": [[11.106, 0.0, 0.0], [0.0, 11.106, 0.0], [0.0, 0.0, 32.721]], "sites_fractional": [["Si", 0.0314, 0.0364, 0.4291], ["Ge", 0.2478, 0.2439, 0.4128], ["Si", 0.0025, 0.4821, 0.4116], ["Ge", 0.2051, 0.6846, 0.4348], ["Si", 0.513, 0.9825, 0.4327], ["Ge", 0.7895, 0.2931, 0.4227], ["Si", 0.5298, 0.5182, 0.4281], ["Ge", 0.7319, 0.72, 0.408], ["Si", 0.1288, 0.3685, 0.3715], ["Ge", 0.39, 0.1045, 0.3845], ["Si", 0.117, 0.8636, 0.3933], ["Ge", 0.3747, 0.6184, 0.3887], ["Si", 0.6231, 0.3753, 0.3841], ["Ge", 0.8842, 0.1269, 0.385], ["Si", 0.6227, 0.8837, 0.3809], ["Ge", 0.8844, 0.6146, 0.3728], ["Si", 0.9984, 0.2441, 0.3367], ["Ge", 0.2437, 0.9902, 0.3433], ["Si", 0.0081, 0.7572, 0.34], ["Ge", 0.2548, 0.5061, 0.3379], ["Si", 0.5042, 0.2434, 0.3414], ["Ge", 0.7523, 0.0061, 0.34], ["Si", 0.4962, 0.7471, 0.3418], ["Ge", 0.7365, 0.493, 0.3369], ["Si", 0.1223, 0.125, 0.297], ["Ge", 0.3778, 0.375, 0.297], ["Si", 0.1223, 0.625, 0.297], ["Ge", 0.3778, 0.875, 0.297], ["Si", 0.6223, 0.125, 0.297], ["Ge", 0.8778, 0.375, 0.297], ["Si", 0.6223, 0.625, 0.297], ["Ge", 0.8778, 0.875, 0.297], ["Si", 0.0027, 0.0, 0.2546], ["Ge", 0.2472, 0.25, 0.2546], ["Si", 0.0027, 0.5, 0.2546], ["Ge", 0.2472, 0.75, 0.2546], ["Si", 0.5027, 0.0, 0.2546], ["Ge", 0.7472, 0.25, 0.2546], ["Si", 0.5027, 0.5, 0.2546], ["Ge", 0.7472, 0.75, 0.2546], ["Si", 0.1223, 0.375, 0.2121], ["Ge", 0.3778, 0.125, 0.2121], ["Si", 0.1223, 0.875, 0.2121], ["Ge", 0.3778, 0.625, 0.2121], ["Si", 0.6223, 0.375, 0.2121], ["Ge", 0.8778, 0.125, 0.2121], ["Si", 0.6223, 0.875, 0.2121], ["Ge", 0.8778, 0.625, 0.2121], ["Si", 0.0027, 0.25, 0.1697], ["Ge", 0.2472, 0.0, 0.1697], ["Si", 0.0027, 0.75, 0.1697], ["Ge", 0.2472, 0.5, 0.1697], ["Si", 0.5027, 0.25, 0.1697], ["Ge", 0.7472, 0.0, 0.1697], ["Si", 0.5027, 0.75, 0.1697], ["Ge", 0.7472, 0.5, 0.1697], ["Si", 0.1223, 0.125, 0.1273], ["Ge", 0.3778, 0.375, 0.1273], ["Si", 0.1223, 0.625, 0.1273], ["Ge", 0.3778, 0.875, 0.1273], ["Si", 0.6223, 0.125, 0.1273], ["Ge", 0.8778, 0.375, 0.1273], ["Si", 0.6223, 0.625, 0.1273], ["Ge", 0.8778, 0.875, 0.1273], ["Si", 0.0034, 0.0042, 0.0831], ["Ge", 0.251, 0.2453, 0.085], ["Si", 0.996, 0.5045, 0.0862], ["Ge", 0.2407, 0.7539, 0.0834], ["Si", 0.5038, 0.0007, 0.085], ["Ge", 0.7492, 0.247, 0.0837], ["Si", 0.5005, 0.5052, 0.086], ["Ge", 0.7468, 0.7449, 0.0841], ["Si", 0.1063, 0.3652, 0.0475], ["Ge", 0.3884, 0.1298, 0.0415], ["Si", 0.1158, 0.8787, 0.0384], ["Ge", 0.3793, 0.6305, 0.0414], ["Si", 0.6211, 0.3815, 0.046], ["Ge", 0.8795, 0.1228, 0.0372], ["Si", 0.6163, 0.8683, 0.0429], ["Ge", 0.8754, 0.6213, 0.04], ["Si", 0.9785, 0.2791, 0.9972], ["Ge", 0.2699, 0.9929, 0.0002], ["Si", 0.9815, 0.7596, 0.9984], ["Ge", 0.2336, 0.4939, 0.0116], ["Si", 0.5137, 0.2606, 0.0022], ["Ge", 0.7685, 0.9609, 0.0013], ["Si", 0.4741, 0.7766, 0.9986], ["Ge", 0.755, 0.4783, 0.9978], ["O", 0.9423, 0.4915, 0.7407], ["Al", 0.8629, 0.6658, 0.7903], ["O", 0.1593, 0.3742, 0.747], ["Al", 0.2807, 0.2881, 0.5067], ["Al", 0.4616, 0.5511, 0.8478], ["O", 0.4437, 0.2626, 0.5181], ["O", 0.7528, 0.4264, 0.7069], ["O", 0.0137, 0.6348, 0.808], ["Al", 0.1081, 0.2888, 0.7872], ["O", 0.2042, 0.6123, 0.7556], ["Al", 0.7526, 0.7819, 0.6508], ["O", 0.677, 0.7676, 0.8942], ["Al", 0.4611, 0.9298, 0.5838], ["Al", 0.3033, 0.9951, 0.5286], ["Al", 0.0884, 0.396, 0.921], ["O", 0.7364, 0.6312, 0.7578], ["O", 0.5468, 0.9919, 0.6184], ["O", 0.8917, 0.9108, 0.877], ["O", 0.0491, 0.6841, 0.9633], ["O", 0.0782, 0.5813, 0.4364], ["Al", 0.876, 0.0099, 0.9205], ["Al", 0.3409, 0.5459, 0.7728], ["O", 0.3039, 0.4346, 0.5304], ["Si", 0.2668, 0.3608, 0.7121], ["O", 0.2202, 0.2664, 0.8244], ["O", 0.4962, 0.0568, 0.6971], ["O", 0.826, 0.0452, 0.8127], ["Al", 0.6607, 0.4869, 0.5774], ["Al", 0.1797, 0.9077, 0.7956], ["O", 0.6814, 0.517, 0.9525], ["Si", 0.7439, 0.2801, 0.5215], ["Al", 0.2054, 0.8214, 0.5633], ["O", 0.555, 0.3004, 0.6968], ["O", 0.7266, 0.7712, 0.5972], ["O", 0.6355, 0.2049, 0.9834], ["O", 0.9366, 0.6631, 0.8874], ["O", 0.1399, 0.7179, 0.6738], ["Si", 0.9941, 0.9809, 0.5895], ["Al", 0.5439, 0.1401, 0.5112], ["Al", 0.9756, 0.5332, 0.8521], ["Al", 0.5846, 0.9628, 0.6677], ["O", 0.9942, 0.0438, 0.4766], ["O", 0.9728, 0.0462, 0.6327], ["Al", 0.5296, 0.7706, 0.9071], ["O", 0.0679, 0.0682, 0.5603], ["Al", 0.8863, 0.3337, 0.725], ["O", 0.7686, 0.2327, 0.7479], ["O", 0.0478, 0.3425, 0.5962], ["Si", 0.0128, 0.3565, 0.5492], ["O", 0.6344, 0.6229, 0.4341], ["Si", 0.4826, 0.6891, 0.678], ["O", 0.4797, 0.789, 0.5568], ["Al", 0.7127, 0.4372, 0.8223], ["O", 0.1895, 0.7785, 0.8981], ["Si", 0.213, 0.13, 0.8445], ["O", 0.8148, 0.7934, 0.8212], ["Al", 0.6242, 0.4354, 0.6744], ["O", 0.2826, 0.8272, 0.8204], ["O", 0.8973, 0.7193, 0.541], ["Al", 0.2109, 0.562, 0.5273], ["O", 0.9487, 0.3906, 0.8911], ["O", 0.0067, 0.619, 0.6068], ["O", 0.7388, 0.2724, 0.4722], ["O", 0.8673, 0.8408, 0.9832], ["O", 0.5811, 0.7977, 0.6739], ["Al", 0.0872, 0.1195, 0.5117], ["O", 0.3752, 0.8785, 0.9882], ["O", 0.2094, 0.8807, 0.5142], ["O", 0.4722, 0.0024, 0.5313], ["O", 0.4135, 0.3305, 0.9743], ["O", 0.7858, 0.2959, 0.8317], ["O", 0.1028, 0.2841, 0.5183], ["O", 0.1184, 0.5304, 0.8865], ["Al", 0.2235, 0.7259, 0.7164], ["Al", 0.0826, 0.6788, 0.9106], ["O", 0.5219, 0.72, 0.9575], ["Si", 0.0007, 0.8615, 0.7455], ["O", 0.3676, 0.4486, 0.7318], ["O", 0.6114, 0.4959, 0.8579], ["O", 0.0652, 0.2598, 0.955], ["Al", 0.4807, 0.4225, 0.5221], ["O", 0.914, 0.8213, 0.6534], ["Al", 0.1151, 0.1116, 0.9302], ["O", 0.2278, 0.3374, 0.8988], ["O", 0.0799, 0.8527, 0.5955], ["O", 0.4218, 0.888, 0.9], ["O", 0.6983, 0.8424, 0.5193], ["O", 0.7379, 0.0046, 0.9499], ["O", 0.2045, 0.3859, 0.6683], ["Al", 0.5925, 0.5709, 0.7551], ["O", 0.2503, 0.1263, 0.5078], ["O", 0.1511, 0.8508, 0.7448], ["O", 0.8281, 0.54, 0.8273], ["O", 0.0048, 0.0203, 0.9488], ["O", 0.4467, 0.4636, 0.9039], ["O", 0.1784, 0.0612, 0.8027], ["O", 0.9702, 0.2418, 0.7724], ["Al", 0.8233, 0.5764, 0.7142], ["O", 0.2613, 0.0603, 0.9477], ["O", 0.037, 0.5079, 0.5385], ["O", 0.9102, 0.3965, 0.4365], ["O", 0.0072, 0.8988, 0.7977], ["Al", 0.6272, 0.2974, 0.7466], ["O", 0.4349, 0.6572, 0.6331], ["O", 0.8211, 0.1471, 0.9032], ["O", 0.2624, 0.6677, 0.5664], ["O", 0.7777, 0.6395, 0.6704], ["O", 0.6799, 0.1582, 0.5362], ["Al", 0.5458, 0.8541, 0.5121], ["O", 0.8119, 0.5213, 0.5716], ["Si", 0.8855, 0.9234, 0.8262], ["O", 0.5131, 0.5427, 0.5584], ["O", 0.5612, 0.0918, 0.4601], ["O", 0.2416, 0.6501, 0.485], ["Al", 0.3389, 0.394, 0.9329], ["O", 0.211, 0.4704, 0.9583], ["O", 0.5141, 0.1988, 0.7618], ["Al", 0.4233, 0.6545, 0.5806], ["Al", 0.8161, 0.7573, 0.8764], ["Al", 0.6054, 0.4501, 0.9114], ["Al", 0.8244, 0.2921, 0.8852], ["O", 0.3785, 0.725, 0.7102], ["Al", 0.0682, 0.3409, 0.6479], ["Al", 0.8962, 0.9707, 0.6709], ["O", 0.6491, 0.3874, 0.5345], ["Si", 0.7935, 0.8188, 0.5566], ["Al", 0.3179, 0.7972, 0.8701], ["O", 0.1029, 0.1267, 0.8775], ["O", 0.3237, 0.4927, 0.8258], ["Al", 0.6661, 0.157, 0.9322], ["O", 0.5231, 0.1143, 0.9204], ["O", 0.3339, 0.0926, 0.8656], ["O", 0.3052, 0.9396, 0.5813], ["O", 0.9636, 0.298, 0.6817], ["O", 0.7411, 0.9482, 0.6706], ["O", 0.6817, 0.313, 0.9086], ["Al", 0.8366, 0.1889, 0.7936], ["O", 0.88, 0.3059, 0.5379], ["O", 0.0755, 0.4279, 0.8169], ["O", 0.9279, 0.738, 0.7436], ["O", 0.4831, 0.8682, 0.4628], ["O", 0.4358, 0.6859, 0.8728], ["Si", 0.4643, 0.1846, 0.7157], ["O", 0.1415, 0.1299, 0.4271], ["O", 0.954, 0.974, 0.7208], ["O", 0.6232, 0.434, 0.6238], ["O", 0.493, 0.4751, 0.4721], ["Si", 0.9304, 0.5979, 0.5663], ["Al", 0.0386, 0.7435, 0.6362], ["Al", 0.2088, 0.4139, 0.8503], ["O", 0.3242, 0.225, 0.7103], ["Al", 0.3962, 0.0399, 0.9099], ["O", 0.8708, 0.9389, 0.5671], ["O", 0.6275, 0.426, 0.7775], ["O", 0.8791, 0.3762, 0.9818], ["Al", 0.0725, 0.5314, 0.7706], ["O", 0.275, 0.3299, 0.4555], ["O", 0.4795, 0.6065, 0.7901], ["O", 0.5537, 0.5699, 0.7008]]}, "definitions": "The barrier for holes is the channel's valence edge less the insulator's, and that for electrons is the insulator's conduction edge less the channel's. By our own rule, the glass's valence edge passes over one filled level for every 20 anions, which in oxides usually puts it 0.2 to 0.7 eV under the highest, and with nitrogen can put it further. Its conduction edge passes over up to as many empty levels that are spread over fewer than ten atoms.", "run_times": ["r²SCAN and HSE06 on the channel's crystal in our DFT code (8 atoms): 40 s on 16 vCPUs (AMD EPYC).", "melt, quench and vibrations of the glass with PET-MAD, 6 runs (117 atoms): 1,820 to 1,961 s each on 4 vCPUs (AMD EPYC).", "r²SCAN relaxation of the glass in our DFT code, 6 runs (117 atoms): 81 to 266 s each on 16 vCPUs (AMD EPYC).", "levels of the glass in our DFT code, once with HSE06 and twice with dielectric-dependent PBE0, 6 runs (117 atoms): 115 to 319 s each on 16 vCPUs (AMD EPYC).", "melt and quench of the insulator on the channel with PET-MAD, 10 runs (247 atoms): 644 to 1,574 s each on 16 vCPUs (AMD EPYC, Intel Xeon).", "r²SCAN relaxation of the stack in our DFT code, 10 runs (247 atoms): 149 to 341 s each on 16 vCPUs (AMD EPYC, Intel Xeon)."]}